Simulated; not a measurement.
{"property": "binding energies and charge levels of a defect pair", "host": "wurtzite AlN", "formula": "AlN", "space_group": "P6_3mc", "defect": "O on a site of N next to Zr on a site of Al", "symbol": "O_N–Zr_Al", "method": "The defects' values and the gaps are calculated by DFT, and not measured. The main ones are the hybrid HSE06's, with PBE0's and r²SCAN's beside them where those were obtained. The program is the DFT code, a plane-wave PAW code, at 420 eV, with one mean-value k-point in each supercell. In every functional the cell is held at r²SCAN's lattice, and the host's sites and the distances between them are r²SCAN's. At each charge r²SCAN relaxed many starts in the small cell (sites, bonds made or broken, spins and random moves), and the best of those in the main cell. HSE06 then relaxed the best few at the charges that might be stable, with further starts where a carrier might settle on one atom. PBE0, whose gap is wider, relaxed HSE06's lowest states again. Charged cells have Kumagai and Oba's correction (Phys. Rev. B 89, 195205), by our own code, with the static permittivity. Band edges are the perfect crystal's in the same functional, a hybrid's from a coarse mesh plus r²SCAN's change to a fine one, and they aren't shifted to the measured gap. As a check of the size, r²SCAN's lowest structures were relaxed again in the large cell. There is no spin–orbit coupling, dispersion term or vibrational energy. Each run's spin is collinear and fixed. Open shells with no net spin were tried only on dangling bonds in a covalent crystal, or where some moments had turned over by themselves. Holes on separate anions were mostly tried only with parallel spins, so their net spin is undecided.", "known_error": "Against 60 measured levels of pairs, most of them in Si and none a deep one in an oxide, this method's HSE06 missed by 0.09 eV on average and by at most 0.42, so close levels or spins may be in the wrong order, and 14 of the 60 came out metastable or at or beyond a band's edge. Against 18 measured binding energies HSE06 missed by 0.21 eV on average and by at most 0.74, nearly always binding too strongly. Other functionals' values weren't checked against measurements. Levels in wide-gap oxides and nitrides are probably less sure, since they move with the share of exact exchange. The large cell moved about 95% of r²SCAN's levels and bindings by 0.09 eV or less, though it tends to move a layered host's further. Searching 61 defects again, with three times the random moves, found a lower state in HSE06 for 5 of them, by 0.2 to 0.5 eV, and at 7 of 183 stable charges.", "definitions": "The two parts are nearest neighbours of their kinds of site, and an interstitial lies beside its partner or on an atom beside it. A binding energy is the separate parts' energy less the pair's, so it's positive where they attract. At a fixed charge the parts share it in the cheapest way that their counted states allow, which may leave a hole (h⁺) or an electron (e⁻) to the crystal. At a given Fermi level each has its own stable charge, and electrons come and go at that level. A neutral defect is the lowest of its neutral state and its charged ones with their carriers given to the crystal, at the band's edge or self-trapped. Each charge has the lowest sites, shape and spin that were found for it, so a level may join states on unlike sites. Levels are thermodynamic. Stable charges, structures and unlabelled values are HSE06's. A level at or just beyond an edge is of a localised state, and may lie inside the real gap, above all where HSE06's is too narrow. Another functional's values are for the same charges, from its own valence band, and may lie outside its own gap. They're left out where no such state was obtained in it, or its lowest isn't counted. A state isn't counted if a carrier has over 30% of its weight spread on the far half of the atoms, so shallow, hydrogen-like levels are missing, and such a donor or acceptor shows as charged across the gap. Nor is one in which the host breaks down at an extreme charge, by joining its anions with more holes than the parts bring or by further atoms leaving their sites, though most that have a milder charge's shape do count, as do most pairs with v_O at +2. Such states weren't searched in full. A state's energy is its cell's less the perfect cell's, with its electrons exchanged at the valence band's top and no reservoir for its atoms. Its nearest atoms are in Å from its middle. An atom's moment is the spin in its share of the cell, which can be a neighbour's dangling bond's. A small v is a vacancy.", "notes_with_values_in_HSE06_unless_they_name_another_method": ["Some of these results are doubtful; see the notes after them."], "band_gap_eV": {"HSE06": 5.6, "PBE0": 6.32, "r2SCAN": 4.88}, "binding_energies": {"at_fixed_charge": [{"reaction": "O_N(+1) + Zr_Al(+1) → O_N–Zr_Al(+2)", "binding_eV": {"HSE06": -0.55, "PBE0": -0.55, "r2SCAN": -0.54, "r2SCAN_in_the_large_cell": -0.53}}, {"reaction": "O_N(+1) + Zr_Al(0) → O_N–Zr_Al(+1)", "binding_eV": {"HSE06": 0.43, "PBE0": 0.43, "r2SCAN": 0.44, "r2SCAN_in_the_large_cell": 0.44}}, {"reaction": "O_N(+1) + Zr_Al(-1) → O_N–Zr_Al(0)", "binding_eV": {"HSE06": 1.24, "PBE0": 1.25, "r2SCAN": 1.32, "r2SCAN_in_the_large_cell": 1.31}}, {"reaction": "O_N(-1) + Zr_Al(0) → O_N–Zr_Al(-1)", "binding_eV": {"HSE06": 1.57, "PBE0": 1.58, "r2SCAN": 1.67, "r2SCAN_in_the_large_cell": 1.67}}, {"reaction": "O_N(-1) + Zr_Al(-1) → O_N–Zr_Al(-2)", "binding_eV": {"HSE06": 1.47, "PBE0": 1.49, "r2SCAN": 1.5, "r2SCAN_in_the_large_cell": 1.49}}], "by_fermi_level_in_HSE06": [{"fermi_level": "the valence band's top", "reaction": "O_N(+1) + Zr_Al(+1) → O_N–Zr_Al(+2)", "binding_eV": {"HSE06": -0.55}}, {"fermi_level": "mid-gap", "reaction": "O_N(+1) + Zr_Al(+1) → O_N–Zr_Al(+2)", "binding_eV": {"HSE06": -0.55}}, {"fermi_level": "the conduction band's bottom", "reaction": "O_N(-1) + Zr_Al(-1) → O_N–Zr_Al(-2)", "binding_eV": {"HSE06": 1.47}}], "between_neutral_defects_in_HSE06": {"binding_eV": {"HSE06": 1.3}, "with_their_carriers_in_the_crystal": []}, "further_apart_in_r2SCAN": {"charge": 2, "about": "Some pairings beyond nearest neighbours, on the nearest pair's kinds of site, each relaxed once at its spin, with no search. A negative energy means that it's bound more strongly.", "pairings": [{"sites_apart_Å": 3.08, "energy_above_the_nearest_pair_eV": {"r2SCAN": 0.17}}, {"sites_apart_Å": 3.64, "energy_above_the_nearest_pair_eV": {"r2SCAN": -0.1}}, {"sites_apart_Å": 3.64, "energy_above_the_nearest_pair_eV": {"r2SCAN": -0.05}}, {"sites_apart_Å": 4.37, "energy_above_the_nearest_pair_eV": {"r2SCAN": -0.16}}, {"sites_apart_Å": 4.37, "energy_above_the_nearest_pair_eV": {"r2SCAN": -0.14}}]}}, "stable_charges_in_HSE06": [2, 1, 0, -1, -2], "charge_transition_levels": [{"transition": "(+2/+1)", "above_valence_band_eV": {"HSE06": 3.61, "PBE0": 3.99, "r2SCAN": 3.09, "r2SCAN_in_the_large_cell": 3.1}, "below_conduction_band_in_HSE06_eV": 1.99}, {"transition": "(+1/0)", "above_valence_band_eV": {"HSE06": 4.44, "PBE0": 4.82, "r2SCAN": 3.78, "r2SCAN_in_the_large_cell": 3.77}, "below_conduction_band_in_HSE06_eV": 1.16}, {"transition": "(0/-1)", "above_valence_band_eV": {"HSE06": 4.71, "PBE0": 5.08, "r2SCAN": 4.21, "r2SCAN_in_the_large_cell": 4.22}, "below_conduction_band_in_HSE06_eV": 0.89}, {"transition": "(-1/-2)", "above_valence_band_eV": {"HSE06": 5.35, "PBE0": 5.72, "r2SCAN": 4.82, "r2SCAN_in_the_large_cell": 4.83}, "below_conduction_band_in_HSE06_eV": 0.25}], "parts_alone": {"O_N": {"stable_charges_in_HSE06": [1, -1], "charge_transition_levels": [{"transition": "(+1/-1)", "above_valence_band_eV": {"HSE06": 5.14, "PBE0": 5.52, "r2SCAN": 4.61, "r2SCAN_in_the_large_cell": 4.62}, "below_conduction_band_in_HSE06_eV": 0.46}], "levels_of_metastable_charges_between": [{"transition": "(+1/0)", "above_valence_band_eV": {"HSE06": 5.31, "PBE0": 5.69, "r2SCAN": 4.69, "r2SCAN_in_the_large_cell": 4.69}, "below_conduction_band_in_HSE06_eV": 0.29}, {"transition": "(0/-1)", "above_valence_band_eV": {"HSE06": 4.97, "PBE0": 5.35, "r2SCAN": 4.53, "r2SCAN_in_the_large_cell": 4.54}, "below_conduction_band_in_HSE06_eV": 0.62}]}, "Zr_Al": {"stable_charges_in_HSE06": [1, 0, -1], "charge_transition_levels": [{"transition": "(+1/0)", "above_valence_band_eV": {"HSE06": 4.59, "PBE0": 4.97, "r2SCAN": 4.07, "r2SCAN_in_the_large_cell": 4.07}, "below_conduction_band_in_HSE06_eV": 1.01}, {"transition": "(0/-1)", "above_valence_band_eV": {"HSE06": 5.25, "PBE0": 5.64, "r2SCAN": 4.66, "r2SCAN_in_the_large_cell": 4.64}, "below_conduction_band_in_HSE06_eV": 0.35}]}}, "states": [{"method": "HSE06", "charge": 2, "stable_for_fermi_levels_eV": [0.0, 3.61], "net_spin_μB": 0, "structure": "One Zr lies on a 4-fold site of Al, with 4 N at 2.00 to 2.84 Å and 1 O at 2.09 Å. One O lies on a 4-fold site of N, with 3 Al at 1.94 to 1.98 Å and 1 Zr at 2.09 Å. Those two atoms are 2.09 Å apart.", "energy_eV": {"HSE06": -3835.266}, "of_which_Kumagai_Oba_correction_eV": 1.104, "nearest_atoms": ["Zr 0.00 -1.00 0.28", "O 0.00 1.00 -0.28", "Al 1.64 1.77 0.40", "Al -1.64 1.78 0.40", "Al 0.00 0.85 -2.26", "N -1.66 -2.00 -0.23", "N 1.66 -2.00 -0.23", "N 0.00 -1.03 2.33"], "next_state_found": {"method": "HSE06", "higher_by_eV": {"HSE06": 0.13}, "net_spin_μB": 0, "structure": "One O lies on a 4-fold site of N, with 3 Al at 1.97 Å and 1 Zr at 2.13 Å. One Zr lies on a 4-fold site of Al, with 4 N at 2.01 to 2.83 Å and 1 O at 2.13 Å. Those two atoms are 2.13 Å apart."}}, {"method": "HSE06", "charge": 1, "stable_for_fermi_levels_eV": [3.61, 4.44], "net_spin_μB": 1, "structure": "One Zr lies on a 4-fold site of Al, with 4 N at 2.04 to 2.69 Å and 1 O at 2.20 Å. One O lies 0.35 Å from a 4-fold site of N, with 3 Al at 1.88 to 1.92 Å and 1 Zr at 2.20 Å. Those two atoms are 2.20 Å apart. Its largest moments, in μB, are 0.63 on Zr.", "energy_eV": {"HSE06": -3831.654}, "of_which_Kumagai_Oba_correction_eV": 0.346, "nearest_atoms": ["Zr 0.00 -1.08 0.22", "O 0.00 1.08 -0.22", "Al 1.61 1.74 0.48", "Al -1.61 1.75 0.48", "Al 0.00 0.82 -2.12", "N 1.75 -2.05 -0.18", "N -1.75 -2.04 -0.18", "N 0.00 -1.06 2.43"], "next_state_found": {"method": "HSE06", "higher_by_eV": {"HSE06": 0.14}, "net_spin_μB": 1, "structure": "One O lies on a 4-fold site of N, with 3 Al at 1.91 Å and 1 Zr at 2.31 Å. One Zr lies on a 4-fold site of Al, with 4 N at 2.03 to 2.68 Å and 1 O at 2.31 Å. Those two atoms are 2.31 Å apart. Its largest moments, in μB, are 0.63 on Zr."}}, {"method": "HSE06", "charge": 0, "stable_for_fermi_levels_eV": [4.44, 4.71], "net_spin_μB": 2, "structure": "One Zr lies 0.35 Å from a 4-fold site of Al, with 4 N at 2.10 to 2.69 Å and 1 O at 2.21 Å. One O lies 0.47 Å from a 4-fold site of N, with 3 Al at 1.82 to 1.97 Å and 1 Zr at 2.21 Å. Those two atoms are 2.21 Å apart. Its largest moments, in μB, are 1.04 on Zr, 0.18 on Al and 0.13 on O.", "energy_eV": {"HSE06": -3827.216}, "of_which_Kumagai_Oba_correction_eV": 0, "nearest_atoms": ["Zr 0.00 -1.10 0.12", "O 0.00 1.10 -0.12", "Al 1.63 1.65 0.50", "Al -1.62 1.65 0.50", "Al 0.00 0.63 -2.04", "N 1.76 -2.21 -0.20", "N -1.76 -2.21 -0.20", "N 0.00 -1.14 2.41"], "next_state_found": {"method": "HSE06", "higher_by_eV": {"HSE06": 0.03}, "net_spin_μB": 0, "structure": "One Zr lies on a 4-fold site of Al, with 4 N at 2.04 to 2.86 Å and 1 O at 2.14 Å. One O lies 0.99 Å from a 4-fold site of N, with 3 Al at 1.78 to 2.05 Å and 1 Zr at 2.14 Å. Those two atoms are 2.14 Å apart."}}, {"method": "HSE06", "charge": -1, "stable_for_fermi_levels_eV": [4.71, 5.35], "net_spin_μB": 1, "structure": "One Zr lies 0.38 Å from a 4-fold site of Al, with 1 O at 2.11 Å, 4 N at 2.11 to 2.80 Å and 1 Al at 2.69 Å. One O lies between the sites, with 3 Al at 1.78 to 1.96 Å and 1 Zr at 2.11 Å. A 4-fold site of N is empty, 1.64 Å from the Zr and 1.08 Å from the O. Those two atoms are 2.11 Å apart. Its largest moments, in μB, are 0.49 on Zr.", "energy_eV": {"HSE06": -3822.51}, "of_which_Kumagai_Oba_correction_eV": 0.051, "nearest_atoms": ["Zr 1.03 -0.60 -0.17", "O -0.66 0.39 0.60", "Al -0.40 2.12 0.30", "Al -2.03 -0.72 0.29", "Al -0.33 0.19 -2.36", "Al -0.43 0.25 2.53", "N 2.91 0.30 -0.50", "N 1.19 -2.68 -0.50", "N 1.17 -0.68 2.12", "N -0.36 2.17 2.21", "N -2.06 -0.77 2.20"], "next_state_found": {"method": "HSE06", "higher_by_eV": {"HSE06": 0.2}, "net_spin_μB": 1, "structure": "One O lies between the sites, with 2 Al at 1.75 to 1.77 Å and 1 Zr at 2.06 Å. One Zr lies on a 4-fold site of Al, with 1 O at 2.06 Å and 3 N at 2.09 to 2.19 Å. A 4-fold site of N is empty, 1.18 Å from the O and 1.68 Å from the Zr. Those two atoms are 2.06 Å apart. Its largest moments, in μB, are 0.49 on Zr."}}, {"method": "HSE06", "charge": -2, "stable_for_fermi_levels_eV": [5.35, 5.6], "net_spin_μB": 0, "structure": "One O lies between the sites, with 3 Al at 1.79 to 1.99 Å, 1 Zr at 2.09 Å and 1 N at 2.30 Å. One Zr lies on a 4-fold site of Al, with 1 O at 2.09 Å and 4 N at 2.13 to 2.93 Å. A 4-fold site of N is empty, 1.51 Å from the O and 1.64 Å from the Zr. Those two atoms are 2.09 Å apart.", "energy_eV": {"HSE06": -3817.164}, "of_which_Kumagai_Oba_correction_eV": 0.49, "nearest_atoms": ["O -0.65 0.59 -0.64", "Zr 1.02 0.10 0.53", "Al -0.34 -2.38 0.67", "Al -0.35 -0.73 -1.81", "Al -1.85 0.28 0.75", "Al -1.82 1.85 -1.64", "N 2.90 -0.79 0.08", "N 1.19 2.21 0.11", "N 1.22 0.22 2.71", "N -2.04 2.17 0.27", "N -1.99 0.13 -2.52", "Al 1.16 2.02 -1.78", "N 1.25 0.21 -2.39"], "next_state_found": {"method": "HSE06", "higher_by_eV": {"HSE06": 0.19}, "net_spin_μB": 0, "structure": "One Zr lies 0.39 Å from a 4-fold site of Al, with 1 O at 2.09 Å, 4 N at 2.15 to 2.80 Å and 1 Al at 2.62 Å. One O lies between the sites, with 3 Al at 1.78 to 1.88 Å and 1 Zr at 2.09 Å. A 4-fold site of N is empty, 1.60 Å from the Zr and 1.15 Å from the O. Those two atoms are 2.09 Å apart."}}, {"method": "HSE06", "charge": -3, "stable_for_fermi_levels_eV": null, "net_spin_μB": 1, "structure": "One O lies between the sites, with 3 Al at 1.80 to 1.93 Å, 1 Zr at 2.09 Å and 1 N at 2.30 Å. One Zr lies 0.33 Å from a 4-fold site of Al, with 1 O at 2.09 Å, 4 N at 2.15 to 2.91 Å and 2 Al at 2.72 to 2.77 Å. A 4-fold site of N is empty, 1.59 Å from the O and 1.60 Å from the Zr. Those two atoms are 2.09 Å apart. Its largest moments, in μB, are 0.43 on Zr and 0.11 on Al.", "energy_eV": {"HSE06": -3811.344}, "of_which_Kumagai_Oba_correction_eV": 1.32}, {"method": "HSE06", "charge": -4, "stable_for_fermi_levels_eV": null, "net_spin_μB": 0, "structure": "One O lies between the sites, with 3 Al at 1.83 to 1.90 Å and 1 Zr at 2.12 Å. One Zr lies 0.35 Å from a 4-fold site of Al, with 1 O at 2.12 Å, 3 N at 2.16 to 2.34 Å and 2 Al at 2.65 to 2.73 Å. A 4-fold site of N is empty, 1.93 Å from the O and 1.58 Å from the Zr. Those two atoms are 2.12 Å apart.", "energy_eV": {"HSE06": -3804.751}, "of_which_Kumagai_Oba_correction_eV": 2.527}], "search": {"charges_tried": [-4, -3, -2, -1, 0, 1, 2, 3, 4], "r2SCAN_relaxations_in_the_small_cell": 514, "r2SCAN_relaxations_in_the_main_cell": 55, "HSE06_relaxations": 24}, "host_crystal": {"lattice": "relaxed in r²SCAN", "primitive_cell_Å": ["3.1066 0.0000 0.0000", "-1.5533 2.6904 0.0000", "0.0000 0.0000 4.9785"], "atoms_Å": ["Al 0.0000 1.7936 0.0010", "Al 1.5533 0.8968 2.4902", "N 0.0000 1.7936 1.9008", "N 1.5533 0.8968 4.3900"], "static_permittivity_in_r2SCAN_xx_yy_zz": [7.7, 7.7, 9.1], "supercells": {"small": {"atoms": 72, "nearest_image_Å": 9.6}, "main": {"atoms": 160, "nearest_image_Å": 12.4, "matrix": [[-4, 0, 0], [1, -2, 2], [2, 5, 0]], "k_point": [0.188, 0.145, 0.25]}, "large": {"atoms": 320, "nearest_image_Å": 15.9}}}, "notes_on_the_results": {"notes_with_values_in_HSE06_unless_they_name_another_method": ["O_N–Zr_Al(0) has another spin within 0.1 eV, so its spin is undecided."]}, "run_times": ["search of many r²SCAN relaxations, four at a time, in the small cell, 13 runs (72 atoms): 432 to 1,252 s each on 16 vCPUs (AMD EPYC).", "r²SCAN relaxation, in the main cell, 62 runs: 26 to 183 s each on 8 vCPUs (AMD EPYC, Intel Xeon).", "HSE06 band edges, in the primitive cell (4 atoms): 8 s on 32 vCPUs (AMD EPYC).", "r²SCAN band edges, in the primitive cell, 2 runs (4 atoms): 6 to 10 s each on 32 vCPUs (AMD EPYC).", "HSE06 relaxation, in the main cell, 25 runs: 5 to 12 s each on one H100.", "r²SCAN relaxation, in the large cell: 29 s on 32 vCPUs (AMD EPYC).", "r²SCAN relaxation, in the large cell, 5 runs: 5 to 7 s each on one H100.", "PBE0 relaxation, in the main cell, 6 runs: 4 to 6 s each on one H100.", "PBE0 band edges, in the primitive cell (4 atoms): 9 s on 32 vCPUs (AMD EPYC)."]}